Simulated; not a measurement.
{"property": "core-level binding energies and their shifts (XPS)", "surface": "bare Ir(111)", "species": "AsH3 (arsine), after a reaction on the surface. It is split into As (bonded to the surface's Ir) and 3 × H (bonded to the surface's Ir). Within the adsorbate 3 As–H bonds opened.", "structure_from": "r²SCAN+rVV10 in our DFT code relaxed it, after a search with a learned potential. That search was for the whole adsorbate and met this product on the way, so other products may lie lower, and the barrier to it wasn't calculated. In that functional it lies at -4.06 eV from the clean slab and the free adsorbate.", "series": ["Core levels of the products of the adsorption of the hydrides of Ge, As, Se and Br on bare Ir(111), changing the element", "Core levels of the products of the adsorption of the hydrides of group 15 on bare Ir(111), changing the element", "Core levels of the products of the adsorption of the compounds MH3 on bare Ir(111), changing the central atom M", "Core levels of the products of the adsorption of AsH3 on the close-packed faces of bare metals, changing the metal"], "slab": "The slab was cut from the bulk crystal, with 4 atomic layers. The lowest 2 are held at the bulk's places. Here its cell has 64 Ir, As and 3 H in all, on 1.02 nm², which makes 0.98 of the added species per nm².", "definition": "A binding energy is the energy that takes one electron out of that atom's core shell, with the other electrons relaxed and the nuclei held, as in the main line of an X-ray photoelectron spectrum (XPS). It counts from the Fermi level. For a shift from a gas, the clean face's work function is added. A shift is this line less the other, so that a positive one is a higher binding energy. Its initial-state part is the change in the depth of the shell's Kohn–Sham level without a hole, and its final-state part is the rest, which is negative where the hole is better screened. Satellites, multiplets and vibrations are left out.", "method": "Plane-wave PAW DFT in VASP 6.6.1, in r²SCAN, RPBE and PBEsol, all on that one structure, with a cutoff of 450 eV, real-space projectors, Gaussian smearing of 0.15 eV, a shifted 3×3 mesh, and the Coulomb kernel cut off across the vacuum. The PAW files are Ir, As_GW and H. Each energy is the difference of two self-consistent total energies, with and without the hole (ΔSCF). The hole is spherical and has no spin, and the rest of the core is frozen. The runs have no spin. The electron goes to the Fermi level. Our own classical correction, for a charge and its mirror image with the calculated dipole, takes out the repulsion of the hole's periodic images. Charges are Bader's, from critic2, and count the hole's own. They're only a rough guide to a shift, since a hole makes its atom's basin swell, and the border between two atoms of one element moves easily. So a species' gain of Bader electrons overstates what the hole draws from the slab, most of all where its atom is bonded to the surface. A bond here is a distance within about 0.4 Å of the sum of two covalent radii.", "scale": "The calculation gives only differences, so each functional is made to match one measured line of each element, which no shift depends on: As 3d5/2 at 41.7 eV from the Fermi level in arsenic (as given by the X-Ray Data Booklet); Ir 4f7/2 at 60.8 eV from the Fermi level in iridium (as given by the X-Ray Data Booklet).", "known_errors": "Our lab check was on faces of metals, clean and with atoms or small molecules. r²SCAN missed 19 measured shifts of the substrate's own top atoms by 0.07 eV on average, or 20% of their mean size (RPBE by 0.06 eV and PBEsol by 0.06 eV), and by 0.1 at most, and had the right sign in 15 of the 15 of 0.2 eV or more. It missed 34 binding energies by 0.20 eV on average, or 0.05% (RPBE by 0.26 eV and PBEsol by 0.27 eV), and by 0.7 at most. In a change of those from one species or surface to another it missed by 0.29 eV, or 23% of the changes' mean size. That met our own marks. It had no case like this one, with such a species on this sort of substrate, so these values' errors may be larger. The scale of As is set in a metallic crystal, and carries over to other materials less well. On such scales r²SCAN's binding energies of gases were off from measurements by -0.1 to +0.1 eV for Sn, -1.2 to -0.3 eV for Ti, -1.1 to -0.3 eV for Cr, +0.3 to +0.4 eV for Fe and +0.2 to +0.9 eV for Co (at most 0.3%), and no other element was tested. A distance between such a line and another element's has that error too, and shifts between like compounds should be surer. On the molecules by which we chose the PAW files, r²SCAN's shifts differed on average from those of all-electron PySCF, whose whole core relaxes, by 0.07 eV for As (3%; 3 molecules; 0.03 eV in the final-state part alone). No all-electron calculation has tested the frozen core of Ir. In tests on Al, Cu or Ru, a line moved by 0.02 eV on average and 0.07 at most with the holes twice as far apart, at the same coverage (6 holes, in PBEsol); by 0.01 eV on average and 0.02 at most with a finer k-mesh (6 holes, in PBEsol); by 0.04 eV on average and 0.14 at most with a cutoff of 600 eV and exact projectors (6 holes, in r²SCAN). At the top of a tall species the holes' distance moved one by 0.11 eV. No thicker slab of a metal was tested. No shift of a surface species from a free molecule was checked against measurements, and such a one also has the error of the face's vacuum level. The lines are for this coverage, and include the field of the species in the other cells. In three PBEsol tests outside metals, a quarter of the coverage moved a line by 0.14 to 0.37 eV, or 14 to 27% of the species' change to the vacuum level. A line also depends on its structure: bonds 0.02 Å shorter moved one molecule's Hf 4f by 0.22 eV.", "substrate": {"about": "Its own lines are of a hole in a supercell of 64 atoms of the bulk crystal, at the slab's calculated lattice. The scales' crystals have lattices of their own, so even a pure metal's line can differ a little from the one that sets its scale.", "binding_energy_eV": {"Ir 4f7/2": {"r²SCAN": 60.81, "RPBE": 60.81, "PBEsol": 60.81}}, "clean_face's_work_function_eV": {"r²SCAN": 5.56, "RPBE": 5.35, "PBEsol": 5.64}, "work_function_with_the_species_in_r²SCAN_eV": 5.29}, "lines": [{"line": "As 3d5/2", "atom": "As1", "which_is": "As, bonded to 3 Ir of the surface", "atoms_like_it_with_itself": 1, "bond_lengths_ang": {"surface Ir": [2.41, 2.42, 2.43]}, "height_over_the_clean_face's_outermost_heavy_atom_ang": 1.9, "binding_energy_eV": {"r²SCAN": 40.65, "RPBE": 40.76, "PBEsol": 40.8}, "shifts": [{"from": "free AsH3's As bonded to 3 H", "eV": {"r²SCAN": -2.74, "RPBE": -2.8, "PBEsol": -2.46}, "initial-state_part_in_r²SCAN_eV": 1.48, "final-state_part_in_r²SCAN_eV": -4.22}], "in_r²SCAN": {"bader_charge_without_and_with_the_hole_e": [0.33, -0.02], "species'_gain_of_bader_electrons_with_the_hole": 1.35, "correction_for_the_hole's_images_already_included_eV": 0.0}}, {"line": "Ir 4f7/2", "atom": "Ir2", "which_is": "surface Ir bonded to H and 9 Ir, and to As of the species", "atoms_like_it_with_itself": 2, "bond_lengths_ang": {"H": [1.83], "Ir": "2.72 to 2.78", "species As": [2.42]}, "height_over_the_clean_face's_outermost_heavy_atom_ang": 0.1, "binding_energy_eV": {"r²SCAN": 60.51, "RPBE": 60.51, "PBEsol": 60.5}, "shifts": [{"from": "the substrate's own line", "eV": {"r²SCAN": -0.3, "RPBE": -0.3, "PBEsol": -0.31}, "initial-state_part_in_r²SCAN_eV": -0.4, "final-state_part_in_r²SCAN_eV": 0.1}], "in_r²SCAN": {"bader_charge_without_and_with_the_hole_e": [-0.11, -0.25], "correction_for_the_hole's_images_already_included_eV": 0.0}}, {"line": "Ir 4f7/2", "atom": "Ir3", "which_is": "surface Ir bonded to H and 9 Ir", "atoms_like_it_with_itself": 4, "bond_lengths_ang": {"H": [1.87], "Ir": "2.64 to 2.76"}, "height_over_the_clean_face's_outermost_heavy_atom_ang": 0.0, "binding_energy_eV": {"r²SCAN": 60.36, "RPBE": 60.36, "PBEsol": 60.37}, "shifts": [{"from": "the substrate's own line", "eV": {"r²SCAN": -0.45, "RPBE": -0.44, "PBEsol": -0.44}, "initial-state_part_in_r²SCAN_eV": -0.46, "final-state_part_in_r²SCAN_eV": 0.01}], "in_r²SCAN": {"bader_charge_without_and_with_the_hole_e": [-0.03, -0.19], "correction_for_the_hole's_images_already_included_eV": 0.0}}, {"line": "Ir 4f7/2", "atom": "Ir4", "which_is": "surface Ir bonded to 9 Ir, and to As of the species", "atoms_like_it_with_itself": 1, "bond_lengths_ang": {"Ir": "2.68 to 2.77", "species As": [2.41]}, "height_over_the_clean_face's_outermost_heavy_atom_ang": 0.1, "binding_energy_eV": {"r²SCAN": 60.45, "RPBE": 60.45, "PBEsol": 60.45}, "shifts": [{"from": "the substrate's own line", "eV": {"r²SCAN": -0.35, "RPBE": -0.35, "PBEsol": -0.35}, "initial-state_part_in_r²SCAN_eV": -0.43, "final-state_part_in_r²SCAN_eV": 0.08}], "in_r²SCAN": {"bader_charge_without_and_with_the_hole_e": [-0.14, -0.29], "correction_for_the_hole's_images_already_included_eV": 0.0}}], "agreement_of_the_functionals": {"shifts_whose_sign_they_agree_on": 4, "shifts_whose_sign_they_disagree_on": 0, "their_mean_span": "0.09 eV, or 10% of the shifts' mean size"}, "clean_face's_top_atoms'_binding_energies_in_r²SCAN_eV": ["Ir bonded to 9 Ir, 0.0 Å deep: 60.34", "Ir bonded to 12 Ir, 2.2 Å deep: 60.96"], "structure": {"about": "In Å, with z along the outward normal. The atoms with lines are numbered, and the rest of the species and the slab's nearest atoms follow.", "cell_ang": [[10.844, 0.0, 0.0], [-5.422, 9.391, 0.0], [0.0, 0.0, 19.0]], "atoms": ["As1 0.00 0.00 0.00", "Ir2 1.33 0.86 -1.83", "Ir3 4.09 0.85 -1.92", "Ir4 -0.02 -1.53 -1.86", "H 2.71 1.58 -0.88", "Ir -1.39 0.88 -1.79", "Ir 6.73 0.86 -1.90", "Ir 5.40 1.63 -4.11", "Ir 1.32 -3.85 -1.95", "Ir -1.37 -3.84 -1.95", "Ir 4.03 -0.71 -4.10", "Ir 5.41 -1.50 -1.94", "Ir 2.69 1.63 -4.11", "Ir 5.41 3.22 -1.94", "Ir -1.36 -0.71 -4.09", "Ir 1.34 -0.71 -4.07", "Ir -0.01 -3.06 -4.13", "Ir -0.02 1.61 -4.08", "Ir 2.69 3.23 -1.92", "Ir 2.73 -1.53 -1.85", "Ir -2.76 -1.54 -1.94", "Ir -0.03 3.25 -1.94", "H -2.75 0.89 -0.71", "H 2.81 -1.60 -0.27"]}, "run_times": ["the ground state of a slab in VASP, in PBEsol and then RPBE and then r²SCAN (68 atoms): 1,109 s on 16 vCPUs (Intel Xeon).", "a core hole of a slab in VASP, in PBEsol and then RPBE and then r²SCAN, 4 runs (68 atoms): 1,469 to 1,509 s each on 16 vCPUs (AMD EPYC, Intel Xeon)."]}